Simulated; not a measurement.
{"formula": "CsAuI2Br", "space_group": "I4/mmm", "property": "spin–orbit splittings at the band edges", "method": {"name": "r²SCAN with spin–orbit coupling", "program": "dft", "known_error": "In our tests on 11 semiconductors with no atom heavier than tellurium, r²SCAN's split-off energies were typically 5% under the measured ones (in Carrier and Wei, arXiv:cond-mat/0403409), while its gaps are usually too narrow, and its spin splittings have had only one test against measurement (Sakano et al., arXiv:1205.3005)."}, "notes": ["The bands, and so the gap, were made self-consistent with spin–orbit coupling, with no atom moved.", "The crystal has an inversion, which with time reversal keeps every level twofold, so no band's spins are split.", "Coordinates of k are in the reciprocal axes of the conventional cell."], "caution": "The crystal's structure or ground state is in some doubt; see the notes after the results.", "values": {"r²SCAN_gap_without_the_coupling_eV": 0.52, "r²SCAN_gap_with_the_coupling_eV": 0.47, "valence_top_at": "near k = (0.42, 0, 0)", "conduction_bottom_at": "near k = (0.49, 0, 0)", "valence_spin_splitting_meV": 0, "valence_spin_splitting_coefficient_α_eV_Å": 0, "conduction_spin_splitting_meV": 0, "conduction_spin_splitting_coefficient_α_eV_Å": 0}, "structure": {"cell": {"a": 8.154, "c": 11.45}, "sites": [["Cs", "4d", 0, 0.5, 0.25], ["Au", "2a", 0, 0, 0], ["Au", "2b", 0, 0, 0.5], ["I", "8h", 0.2324, 0.2324, 0], ["Br", "4e", 0, 0, 0.2854]], "relaxed_in": "r²SCAN+rVV10", "starting_structure": "a calculated one, made by putting other elements into a structure from the Materials Project or the Crystallography Open Database and relaxing it with the learned potential PET-OMat"}, "ground_state": {"method": "r²SCAN+rVV10", "program": "dft", "energy_above_hull_meV_per_atom": 0, "magnetic_order": "none"}, "notes_on_the_results": {"notes": ["Without the coupling, neither edge is a threefold level that lies clear of the other bands, so no split-off energy is given.", "The remaining notes are on the crystal's structure and ground state.", "In our tests on compounds of Rh, Ir, Pd, Pt or Au with oxygen or a halogen, so narrow a gap in r²SCAN+rVV10 was typically 45 to 65% narrower than HSE06's, which may itself be too wide."]}, "run_times": {"this_property": ["r²SCAN single point, 2 runs (10 atoms): 5 s (3×3×3 k-mesh) and 9 s (5×5×5 k-mesh) on 4 vCPUs (AMD EPYC).", "r²SCAN single point with band energies (10 atoms, 75 k-points, bands at 60 k-points): 15 s on 16 vCPUs (Intel Xeon).", "r²SCAN single point with band energies, 3 runs (10 atoms, 75 k-points): from 8 s (bands at 11 k-points) to 55 s (bands at 33 k-points) on 4 vCPUs, summing to 92 s.", "r²SCAN+SOC single point with band energies (10 atoms, 75 k-points, with a search for the band edges over many further k-points): 41 s on 16 vCPUs (AMD EPYC).", "Together these used 22 vCPU-minutes."]}}